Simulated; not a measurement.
{"formula": "Hg6Si2O7", "space_group": "C2/m", "property": "point defect", "of": {"defect": "O vacancy", "site": ["O", "4i", 0.1944, 0, 0.8805]}, "method": {"name": "HSE06 supercell at one k-point, with the atoms held where r²SCAN left them after a search in PBEsol, and corrected for its size", "program": "VASP 6.6.1, with our DFT code for the band gap and the permittivities, and pydefect 0.10.1 for the correction", "known_error": "Seven anion vacancies' levels were 0.5 eV from measured ones on average."}, "notes": ["Charges from +2 to −2 were calculated, in a supercell of 60 atoms whose images lie 9.8 Å apart. There, at one mean-value k-point, away from Γ, VASP relaxed twelve defect structures with PBEsol, and then, with r²SCAN, the best at each charge that the defect held. A relaxation stops, often at its first step in the second functional, once it is predicted to gain under 4 meV more in the first or 8 meV in the second, and that gain is counted. One that runs out of steps may have up to 50 meV left. The size correction (after Kumagai and Oba) uses a static permittivity of 10.2 to 12.5 by axis. Of three sites it is on the one that is lowest at a charge of 0, by 0.04 and 1.92 eV in PBEsol. Its other charges were started only there, and on another site its levels may differ.", "VASP then ran HSE06 on four of the defect's structures and on the perfect cell, with the atoms held. Those are the states that were stable in r²SCAN or might become so, and the hybrid hasn't tested any other charge. The valence-band top is the perfect cell's highest level, moved by r²SCAN's step from its k-point to the true top, and the gap of 2.4 eV is HSE06's by our DFT code. These values leave out spin–orbit coupling, which hardly changes the ground state's gap.", "Only the nearest neighbours are listed, so longer bonds may be left out.", "The remaining notes are on the crystal's structure and ground state.", "The gap in r²SCAN is typically 20 to 30% too narrow, by our tests."], "caution": "Some of these results are doubtful; see the notes after them.", "structure": {"cell": {"a": 11.818, "b": 7.634, "c": 6.1, "beta": 111.57}, "sites": [["Hg", "4i", 0.3853, 0, 0.9528], ["Hg", "8j", 0.116, 0.26, 0.5831], ["Si", "4i", 0.1474, 0, 0.1031], ["O", "2a", 0, 0, 0], ["O", "4i", 0.1944, 0, 0.8805], ["O", "8j", 0.1937, 0.1766, 0.262]], "relaxed_in": "r²SCAN", "starting_structure": "a measured one from the Crystallography Open Database"}, "values": {"host_band_gap_eV": 2.36, "stable_charges": null, "transition_levels": [{"charges": "+2/0", "above_valence_band_eV": null, "below_conduction_band_eV": null}, {"charges": "0/-2", "above_valence_band_eV": null, "below_conduction_band_eV": null}]}, "ground_state": {"method": "r²SCAN", "program": "our DFT code", "energy_above_hull_meV_per_atom": 0, "magnetic_order": "none"}, "notes_on_the_results": {"notes": ["As the Fermi level rises through the gap, the defect's charge seems to go from +2 to 0, then −2. (+2/0) isn't settled, and came out 0.92 eV above the valence-band top and 1.44 eV below the conduction-band bottom. It takes more than one electron at once (negative U), and there the charge +1 lies 0.41 eV higher. (0/−2) isn't settled: at a charge of −1, its hole might trap itself in so polar a crystal, and no distortion that would trap it was calculated. Whatever that state's energy, the charges 0 and −2 cross 2.29 eV above the valence-band top and 0.07 eV below the conduction-band bottom. The charge of 0 may not be stable at all, since the state at a charge of −1 may lie lower.", "Counting from the valence-band top, the study from r²SCAN's energies, in the same gap, has (+2/0) at 0.79 eV; (0/−2) unsettled at 2.17 eV.", "At a charge of 0, its nearest Si (at first 1.65 Å away) moves about 0.1 Å outwards. At a charge of −2, its nearest Si (at first 1.65 Å away) moves about 0.05 Å inwards. At a charge of +2, one Hg atom nearby moves 1.1 Å away from the site, and then has 1 O at 2.17 Å and 1 Hg at 2.53 Å, while one other Hg atom moves 0.7 Å."]}, "run_times": {"this_property": ["Our DFT code, r²SCAN single point, 2 runs (15 atoms): 9 s (36 k-points) and 12 s (150 k-points) on 4 vCPUs.", "Our DFT code, HSE06 single point with band energies (15 atoms, 36 k-points, bands at 4 k-points): 2.0 min on 16 vCPUs (Intel Xeon).", "Our DFT code, r²SCAN single point with band energies (15 atoms, 75 k-points, bands at 4 k-points): 19 s on 4 vCPUs (Intel Xeon).", "Our DFT code, r²SCAN DFPT Γ-point phonons, permittivity and Born charges with their ground state (15 atoms, 60 k-points, further k-points of its own for the field's response): 45 s on 16 vCPUs (AMD EPYC).", "pydefect, finite-size charge corrections, 14 runs: 2 to 4 s each on 4 vCPUs, summing to 34 s.", "Its runs, timed or not, include those on the perfect crystal, and the semilocal search for the defect's structures."]}}